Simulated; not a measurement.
{"formula": "InAsSe3S", "space_group": "P1", "property": "Bader charges", "method": {"name": "r²SCAN+rVV10, with Bader's analysis of the density", "program": "our DFT code", "known_error": "In our tests on over 100 crystals, our DFT code's and VASP's mean charges of an element differed by 0.01 e in the median, and by about 0.3 e at most, in perchlorates, where our DFT code's match a calculation with all the electrons."}, "notes": ["A Bader charge is not an oxidation state: in a salt it's usually smaller, and in an alloy it also counts how the atoms share the space.", "Our own script averages the atoms' charges, and gives any maximum of the density on a bond between two like atoms of a non-metal or metalloid to those atoms.", "The remaining notes are on the crystal's structure and ground state.", "The gap in r²SCAN+rVV10 is typically 20 to 30% too narrow, by our tests."], "values": {"mean_charges_e": {"In": 1.17, "As": 0.76, "Se": -0.43, "S": -0.65}, "mean_basin_volumes_Å3": {"In": 20.3, "As": 16.8, "Se": 33.1, "S": 30.3}}, "structure": {"cell": {"a": 5.827, "b": 5.88, "c": 6.371, "alpha": 117.74, "beta": 116.73, "gamma": 89.52}, "sites": [["In", "1a", 0, 0, 0], ["As", "1a", 0.757, 0.2529, 0.4951], ["Se", "1a", 0.1447, 0.1709, 0.7561], ["Se", "1a", 0.4249, 0.8593, 0.2346], ["Se", "1a", 0.6156, 0.5863, 0.7544], ["S", "1a", 0.8446, 0.373, 0.2566]], "relaxed_in": "r²SCAN+rVV10", "starting_structure": "a calculated one from the Open Quantum Materials Database"}, "ground_state": {"method": "r²SCAN+rVV10", "program": "our DFT code", "energy_above_hull_meV_per_atom": 96, "magnetic_order": "none"}, "run_times": {"this_property": ["Our DFT code, r²SCAN+rVV10 single point with Bader charges (6 atoms, 294 k-points): 20 s on 16 vCPUs (AMD EPYC)."]}}